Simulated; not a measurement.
{"formula": "CaMn2C2", "space_group": "I4/mmm", "property": "relaxed structure and formation energy", "method": {"name": "r²SCAN", "program": "dft", "known_error": "On magnetic metals in our tests, it missed measured formation enthalpies by 0.08 eV per atom and volumes by 2% on average. Its competing phases and elements may have used any of our builds. Put on one zero, their energies agreed within 0.13 meV per atom in nine of ten, but about one magnetic run in fifty ended in another state."}, "notes": ["A learned potential took the relaxation's first steps, and DFT finished it. No distortion of lower symmetry was looked for, except any that an order of spins or orbitals brings, so the crystal may be unstable against one.", "The hull is built from a list of measured and predicted phases of these elements, in the same method. Most of those were relaxed by a learned potential and then loosely by DFT, which in a few left the potential's cell as it was.", "In our tests the cohesive energies of 22 transition metals missed by 0.4 eV per atom on average, and a compound carries its elements' errors in proportion.", "The states at the Fermi level are averaged over about 0.1 eV.", "r²SCAN can give a metal moments that are too large, or that the real one lacks, and can choose the wrong order."], "structure": {"cell": {"a": 3.437, "c": 10.532}, "sites": [["Ca", "2a", 0, 0, 0], ["Mn", "4d", 0, 0.5, 0.25], ["C", "4e", 0, 0, 0.3434]], "relaxed_in": "r²SCAN", "before_relaxation": {"source": "a calculated one from the Open Quantum Materials Database", "space_group": "I4/mmm", "cell": {"a": 3.546, "c": 9.935}, "sites": [["Ca", "2a", 0, 0, 0], ["Mn", "4d", 0, 0.5, 0.25], ["C", "4e", 0, 0, 0.327]]}}, "values": {"formation_energy_eV_per_atom": -0.088, "energy_above_hull_meV_per_atom": 90, "cohesive_energy_eV_per_atom": 4.84, "band_gap_eV": 0.0, "states_at_fermi_level_per_eV_per_atom": 0.26, "unenhanced_sommerfeld_coefficient_mJ_per_K2_per_mol_of_atoms": 0.61, "density_g_per_cm3": 4.64, "volume_Å3_per_atom": 12.44, "magnetic_order": "antiferromagnetic", "kind_of_order_is_decided_in_this_method": true, "net_moment_μB_per_formula_unit": 0.0, "dimensions_of_bonding": 3, "is_polar": false, "nearest_neighbours_Å": {"Mn–C": 1.98, "Ca–C": 2.94}, "neighbours": {"Ca": "8 C at 2.94 Å and 8 Mn at 3.14 Å [CaC₈ cube]", "Mn": "4 C at 1.98 Å, 4 Mn at 2.43 Å and 4 Ca at 3.14 Å [MnC₄ tetrahedron, angles 104 to 120°]", "C": "4 Mn at 1.98 Å and 4 Ca at 2.94 Å"}, "shortest_distances_of_other_pairs_Å": {"Ca–Ca": 3.44}, "lowest_mixture_of_other_formulas": [{"formula": "Ca2C3", "space_group": "C2/m", "share_of_atoms": 0.5, "formation_energy_eV_per_atom": -0.28, "structure_is_from": "our own calculations"}, {"formula": "Mn4C", "space_group": "Pm-3m", "share_of_atoms": 0.5, "formation_energy_eV_per_atom": -0.076, "structure_is_from": "our own calculations"}], "energy_above_that_mixture_meV_per_atom": 90}, "notes_on_the_results": {"notes": ["Through its 8 C, Ca shares faces with 4 Ca, edges with 4 Ca and 8 Mn, and corners with 16 Mn. Through its 4 C, Mn shares edges with 4 Ca and 4 Mn, and corners with 8 Ca and 4 Mn (Mn–C–Mn 120°).", "The formation energy is relative to fcc Ca, antiferromagnetic δ-Mn (lower in r²SCAN than its usual form) and graphite.", "Another structure of this formula, one from Alexandria in space group Fddd, lies 19 meV per atom below the crystal. That structure has a formation energy of −0.107 eV per atom and 12.1 Å³ per atom, and is listed with 10 atoms in its primitive cell. On its own mesh of k-points, that structure's gap is zero in r²SCAN.", "Its electrons could fill whole bands, but these overlap the next by at least 1.56 eV."]}, "run_times": {"relaxation_and_ground_state": ["The learned potential PET-OMat, first guess at the structure, which DFT may not use (5 atoms): 14 s on 4 vCPUs (Intel Xeon).", "r²SCAN single point, 18 runs: from 6 s (5 atoms, 512 k-points, light settings) to 29 s (20 atoms, 128 k-points, spin-polarised, light settings) on 4 vCPUs (Intel Xeon), summing to 4.3 min.", "r²SCAN single point, 4 runs (spin-polarised): from 6 s (10 atoms, 288 k-points, light settings) to 14 s (10 atoms, 784 k-points) on 16 vCPUs (Intel Xeon), summing to 38 s.", "r²SCAN relaxation (5 atoms, 576 k-points, spin-polarised, 13 steps): 37 s on 4 vCPUs (Intel Xeon).", "r²SCAN relaxation, 2 runs (spin-polarised): 14 s (5 atoms, 800 k-points, 7 steps) and 22 s (10 atoms, 784 k-points, 5 steps) on 16 vCPUs (Intel Xeon).", "r²SCAN single point with band energies (10 atoms, 784 k-points, bands at 168 k-points, spin-polarised): 20 s on 16 vCPUs (Intel Xeon).", "Together these used 46 vCPU-minutes."]}}